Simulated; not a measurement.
{"material": "amorphous Ge₂₃In₁₅Te₆₂", "nominal_atomic_percent": {"Ge": 23.0, "In": 15.0, "Te": 62.0}, "how_its_cells_were_made": "A learned potential (a NEP) cooled 6 melts of about 101 atoms (starting temperature 1200 K) at 0.7 K/ps, under 0.3 GPa, and another, PET-MAD, annealed them. VASP, in r²SCAN+rVV10 without spin, then relaxed each glass's atoms and volume at 0 K. The melts were cooled under a load, which was chosen to bring six trial glasses near their measured densities. So fast a quench leaves more disorder than a real glass has, and the composition may really crystallise or unmix.", "remarks": ["Some of these results are doubtful; see the notes after them."], "cell": "Number 1 of 5. One cell's values scatter about the glass's.", "atoms_in_the_cell": {"Ge": 24, "In": 16, "Te": 65}, "structure": {"method": "A learned potential's quench, last relaxed in r²SCAN+rVV10 by our DFT code.", "cubic_cell_side_angstrom": 15.232, "positions_angstrom": {"Ge": [[12.07, 8.89, 13.23], [13.17, 5.91, 11.64], [9.2, 11.56, 13.96], [5.11, 0.13, 4.0], [6.89, 11.75, 14.92], [9.36, 14.48, 5.3], [15.08, 8.95, 1.42], [14.88, 10.66, 10.83], [1.8, 1.4, 5.79], [4.12, 0.8, 9.2], [12.22, 13.69, 12.33], [2.86, 10.08, 8.5], [4.72, 8.53, 14.76], [13.9, 2.49, 2.9], [12.2, 2.19, 10.63], [12.23, 0.73, 5.75], [5.58, 6.81, 3.17], [1.43, 15.2, 1.96], [14.66, 2.4, 8.31], [7.34, 1.91, 6.77], [8.37, 12.24, 5.49], [13.49, 8.08, 5.33], [2.1, 2.29, 1.64], [9.32, 4.94, 8.78]], "In": [[1.96, 5.75, 15.15], [9.23, 8.15, 4.68], [1.85, 13.45, 10.36], [12.0, 8.99, 8.88], [3.72, 11.55, 2.04], [4.86, 0.08, 0.06], [5.8, 6.32, 7.27], [8.66, 0.03, 15.04], [3.68, 7.12, 11.37], [12.14, 11.06, 3.32], [7.3, 5.71, 11.81], [2.09, 7.05, 4.84], [7.95, 3.73, 0.08], [6.56, 12.44, 10.88], [12.24, 2.4, 14.56], [5.12, 12.94, 7.54]], "Te": [[13.9, 10.76, 13.24], [11.52, 14.25, 3.86], [6.75, 1.58, 13.62], [10.56, 0.23, 11.07], [14.28, 13.09, 9.99], [2.4, 14.31, 4.16], [5.13, 12.77, 13.26], [1.42, 3.08, 14.49], [10.03, 2.04, 1.16], [14.75, 1.57, 10.85], [10.74, 13.43, 14.89], [14.75, 8.63, 9.2], [4.2, 5.2, 4.92], [8.0, 3.12, 10.38], [4.66, 2.21, 2.04], [9.31, 10.83, 3.44], [13.86, 11.97, 1.38], [14.57, 0.16, 6.78], [2.39, 13.33, 7.61], [8.74, 6.09, 14.11], [7.99, 1.16, 4.25], [7.75, 7.15, 9.4], [2.34, 13.91, 15.17], [7.46, 4.75, 2.84], [1.04, 3.29, 3.84], [12.29, 3.57, 8.38], [2.43, 9.71, 15.08], [10.23, 9.41, 14.99], [5.31, 3.37, 9.64], [2.86, 9.69, 5.06], [11.6, 11.65, 7.87], [6.44, 9.59, 1.19], [6.9, 13.7, 1.49], [8.86, 10.97, 7.73], [10.62, 8.19, 11.16], [13.72, 10.86, 5.71], [4.77, 5.9, 15.2], [11.33, 3.96, 12.33], [5.74, 8.77, 12.38], [15.14, 6.13, 6.41], [3.22, 0.19, 11.72], [0.62, 10.73, 3.45], [13.83, 0.29, 13.61], [4.7, 4.57, 12.32], [5.87, 12.42, 4.92], [6.51, 8.37, 5.33], [0.42, 4.65, 11.68], [13.19, 6.79, 14.25], [11.22, 7.38, 6.63], [2.26, 10.73, 11.24], [13.26, 4.29, 1.14], [6.6, 14.73, 9.14], [0.79, 6.55, 2.34], [9.85, 6.26, 2.71], [12.59, 8.2, 2.83], [1.51, 3.81, 7.62], [8.01, 4.55, 6.46], [10.38, 0.18, 7.49], [12.14, 3.1, 4.73], [14.05, 15.15, 2.18], [3.3, 7.19, 8.61], [5.6, 10.51, 8.93], [1.22, 7.19, 12.78], [9.24, 11.82, 11.39], [4.68, 1.7, 6.13]]}}, "density": {"method": "The volume that VASP's r²SCAN+rVV10 gave after the learned potential's quench.", "known_error": "It was about 4% under the measured density in 32 chalcogenide glasses and films.", "g_per_cm3": 5.58}, "thermal_conductivity": {"method": "Calculated by the harmonic theory of Allen and Feldman, in r²SCAN+rVV10 without spin, by our plane-wave PAW DFT code. That relaxed the cell's atoms again at its volume, to 0.003 eV/Å, and found its force constants by perturbation theory, at 300 eV and Γ. They were interpolated to 4×4×4 wavevectors, with the long-ranged forces of the Born charges. A mode's diffusivity sums its couplings to the others by the heat flux, and we gave that sum's delta function a Gaussian's standard deviation of 0.28 meV, which is four spacings of the lower half of the modes. The modes have Bose–Einstein statistics, and the structure is frozen at every temperature. Anharmonicity, the long free paths of sound waves, any electrons' heat and a film's interfaces are left out.", "known_error": "It usually reads low, and it failed its check on changes. For about 35 chalcogenide glasses and films at room temperature, it gave a median of about 0.75 of the measured value, and 0.6 to 1.15 for eight in ten. Most bulk selenides read about 0.7, as did Ge₂Sb₂Te₅, the best-measured film, while one laboratory's films and two Te-rich glasses mostly read high. It followed the changes among bulk Ge–Ga–Se glasses, but among like tellurides it did worse than assuming none. Other temperatures are unchecked, and many such glasses soften or crystallise below 600 K.", "at_300_k_w_per_m_k": 0.14, "along_x_y_and_z_at_300_k_w_per_m_k": [0.144, 0.14, 0.137], "by_temperature_w_per_m_k": {"100 K": 0.132, "150 K": 0.137, "200 K": 0.139, "250 K": 0.14, "300 K": 0.14, "400 K": 0.141, "500 K": 0.141, "600 K": 0.141}}, "dielectric_response": {"method": "Perturbation theory in r²SCAN+rVV10 by our DFT code, on one shifted k-point, with the ions' part from the harmonic modes at Γ. One soft mode can dominate that part in a cell.", "known_error": "These weren't checked against measurements, and defect levels in a quenched cell's gap can inflate them. In 99 chalcogenide cells the electronic constant was a median 6% above that of a method in VASP, and the static one 9%. In this cell, the program warned that the k-points may be too few for this response.", "electronic_dielectric_constant": 14.3, "static_dielectric_constant": 28.3, "mean_born_charges_e": {"Ge": 2.11, "In": 2.83, "Te": -1.48}}, "notes_on_the_results": {"remarks": ["1 of the 6 melts ended with crystallites or stacked layers, and is left out."]}, "run_times": ["r²SCAN+rVV10 relaxation, perturbation theory with a field and Allen–Feldman sums in our DFT code (105 atoms): 3,738 s on 16 vCPUs (AMD EPYC)."]}